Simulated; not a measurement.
{"material": "amorphous SiO₂/largely crystalline HfO₂ with an oxide layer of 75% Sc and 25% Bi", "family": "dipole layers between amorphous silica and largely crystalline hafnia", "design": {"dopant": "Bi", "codopant": "Sc", "share": 75}, "added_cations_1e14_per_cm2": {"Bi": 1.81, "Sc": 5.44}, "method": "Learned potentials made this structure. NEP89 quenched the two films, and PET-MAD relaxed them, and then, with every mass set to 25 u, melted the middle of the stack at 5000 K, held it at 3200 K for 4.5 ps, cooled it to 1400 K in 9 ps and then to 100 K, and relaxed it. r²SCAN at 500 eV (PAW, Γ point, dipole correction) then relaxed it for up to 12 steps, towards 0.12 eV/Å. Atoms tagged 0 stayed where the potentials put them, and those tagged 2 moved as one body. The undoped stacks' and crystalline oxides' values were calculated beforehand in the DFT code, with the same PAW files. A threshold shift is the vacuum step of a blank, which is the same stack with a layer of HfO₂, less this stack's.", "check_against_measurements": "This method missed its check: for six elements, differences between mean shifts were 0.32 V off, where 0.25 was allowed and predicting no change gives 0.44. That supports a large change's direction, and not its size. The other quantities are unchecked. No measured shift was compared for Bi. Measured with Sc alone, in other stacks: −0.05 V for a whole film of its oxide, with fixed charge taken out (Adachi et al., ECS Transactions 11(4), 157, 2007).", "limits": "There is no silicon channel, gate metal or fixed charge, and the layer was put at the interface by hand. The potentials have no explicit long-range electrostatics. PET-MAD's energies favour large dipoles more than r²SCAN's do, so it probably exaggerates differences between layers. The slab's free faces can set its gap. The melt's height is fixed by an assumed volume for each oxide, which the added thickness mostly repeats.", "note": "This is one small glass. Its step scatters from glass to glass by 0.6 to 1.2 V, depending on the layer, so only the mean of many is a prediction. A state's shares are as the DFT code divides it among the atoms, and another division would give other shares.", "zero_of_the_shifts": "The blank only adds HfO₂ to HfO₂, which should shift nothing, yet its vacuum step lies 0.26 ± 0.05 V from that of the stack with no layer, for an unknown cause. So the zero of these shifts is unsure by about that much, and those from the blank were mostly more negative than the measured ones.", "threshold_shift_of_all_cells_V": {"mean": -0.292, "standard_error": 0.066, "cells": 126, "mean_from_the_stack_with_no_layer": -0.022}, "r2SCAN": {"vacuum_step_hafnia_less_silica_eV": -1.114, "slab_gap_eV": 4.111, "highest_filled_state_shares": {"O": 0.81, "Si": 0.0, "Hf": 0.03, "Sc": 0.02, "Bi": 0.14}, "lowest_empty_state_shares": {"O": 0.4, "Si": 0.0, "Hf": 0.11, "Sc": 0.04, "Bi": 0.44}, "threshold_shift_V": -0.303, "largest_force_left_eV_per_angstrom": 0.09, "dopants": {"Bi": {"effective_coordination_number": 4.65, "oxygen_bond_angstrom": 2.285, "share_of_its_oxygens_on_Si": 0.0, "share_of_its_oxygens_on_Hf": 1.0}, "Sc": {"effective_coordination_number": 4.63, "oxygen_bond_angstrom": 2.038, "share_of_its_oxygens_on_Si": 0.36, "share_of_its_oxygens_on_Hf": 0.8}}, "Si_O_Si_bridges": 41, "oxygens_on_one_Si": 14, "O_O_bonds": 0}, "structure_from_the_learned_potentials": {"cell_angstrom": [10.5, 10.5, 29.0], "elements": "O O O O O O Si O O O O O Si Si O O Si O O Si O O Si Si O O O Si O Si Si O O O O O Si O O O Si O O Si Si Si O Si Si Si Si Si O O Si Si O O O O O Si O O Si O O O O O O O Hf O Hf Hf O Hf Hf Hf O Hf O O O O O O O Hf Hf O Hf Hf O O O O Hf O O O Hf O O O O Hf O O O O O Hf O O O Hf Hf Hf O Hf O O O Hf Hf O O O O O O O O O O Hf Hf O O O Hf O O O Sc O O Sc Sc Bi O O Sc O Sc O O Bi O Sc O O", "tags": "11011101000011110100001111110101011001101010001011111001111110011000000121112121222212212121211121221121211211122111211112222122112212222121112211111111111111111111", "positions_angstrom": [[9.288, 3.258, 11.628], [6.211, 5.291, 13.535], [5.738, 10.232, 6.35], [5.658, 5.166, 16.205], [7.788, 0.562, 16.693], [3.544, 4.723, 9.492], [6.43, 6.566, 7.579], [10.347, 6.859, 11.815], [1.25, 0.537, 7.464], [0.655, 1.933, 5.343], [3.642, 8.702, 6.789], [6.142, 5.999, 9.1], [6.32, 5.805, 11.974], [4.584, 5.976, 9.745], [10.059, 1.252, 9.113], [5.296, 1.024, 10.48], [0.728, 7.141, 7.98], [2.026, 2.373, 9.62], [9.621, 7.134, 5.433], [8.644, 1.46, 8.318], [10.139, 5.967, 7.737], [3.02, 0.403, 5.671], [2.476, 7.423, 13.897], [5.774, 4.327, 14.827], [7.029, 10.054, 11.98], [7.21, 4.672, 11.188], [8.674, 8.531, 10.465], [8.767, 5.479, 19.134], [0.461, 9.756, 5.238], [6.086, 0.915, 11.92], [0.999, 1.764, 8.5], [4.835, 5.958, 11.336], [2.16, 6.698, 7.327], [0.694, 7.489, 9.549], [7.032, 2.233, 11.929], [4.944, 6.432, 6.864], [1.363, 0.512, 5.847], [7.854, 2.538, 9.347], [6.894, 3.158, 14.843], [7.773, 0.113, 8.092], [4.575, 10.28, 9.753], [8.379, 9.39, 5.921], [3.794, 7.452, 14.834], [7.14, 9.61, 6.978], [4.124, 10.233, 6.728], [3.674, 7.267, 7.499], [8.991, 4.385, 15.629], [10.28, 2.947, 6.328], [10.252, 8.087, 10.745], [7.093, 8.738, 11.006], [2.099, 9.789, 11.786], [7.889, 3.163, 10.869], [3.344, 3.23, 11.723], [0.056, 8.493, 7.384], [9.87, 8.713, 5.931], [2.552, 3.74, 10.431], [2.55, 8.694, 12.891], [0.596, 9.385, 11.268], [1.297, 4.681, 10.959], [6.893, 7.339, 11.862], [2.183, 6.116, 12.967], [9.252, 5.818, 6.381], [8.962, 2.128, 6.866], [5.798, 9.098, 9.976], [0.813, 5.592, 12.22], [9.746, 4.379, 5.737], [3.961, 7.389, 9.094], [6.796, 8.162, 7.642], [7.65, 5.815, 6.786], [4.055, 0.388, 8.222], [0.745, 3.134, 7.643], [3.212, 9.877, 10.581], [5.268, 6.66, 22.232], [8.85, 1.594, 20.105], [3.992, 8.562, 16.491], [8.366, 2.602, 16.326], [5.267, 2.776, 23.705], [7.207, 8.189, 19.377], [3.517, 4.072, 23.335], [2.852, 3.4, 16.183], [1.768, 2.776, 23.708], [7.019, 9.323, 23.333], [0.018, 0.293, 21.947], [7.017, 2.822, 21.751], [4.267, 3.606, 14.708], [5.27, 8.028, 23.703], [5.267, 10.468, 23.757], [8.611, 4.168, 20.068], [3.516, 2.821, 21.75], [1.682, 5.673, 18.291], [3.518, 9.322, 23.333], [10.118, 4.977, 18.38], [7.015, 4.072, 23.335], [10.38, 3.017, 19.588], [6.709, 10.116, 19.031], [5.882, 7.76, 17.394], [3.518, 0.294, 21.943], [8.871, 9.345, 20.048], [8.766, 6.658, 22.233], [0.021, 8.073, 21.747], [3.109, 2.018, 17.716], [9.831, 2.146, 17.804], [0.018, 9.32, 23.334], [0.566, 7.366, 17.924], [3.519, 5.545, 21.946], [8.438, 8.664, 17.724], [5.324, 7.243, 19.961], [1.767, 6.658, 22.231], [7.038, 2.832, 17.844], [8.992, 6.843, 20.034], [3.95, 9.726, 18.482], [8.768, 8.027, 23.704], [8.767, 10.469, 23.762], [8.747, 0.277, 18.531], [1.812, 6.861, 20.093], [1.838, 9.422, 19.93], [0.018, 2.82, 21.753], [0.278, 8.697, 16.296], [0.12, 8.406, 19.647], [3.481, 3.089, 19.555], [0.115, 10.0, 18.138], [5.269, 1.409, 22.232], [3.519, 8.071, 21.748], [1.767, 5.218, 23.758], [5.267, 5.218, 23.76], [5.279, 5.791, 18.058], [1.767, 1.408, 22.235], [8.769, 2.778, 23.708], [10.257, 10.082, 15.064], [5.113, 1.829, 19.999], [8.764, 5.218, 23.761], [7.016, 5.544, 21.945], [3.433, 7.011, 17.98], [7.021, 8.073, 21.747], [1.767, 8.027, 23.702], [7.02, 0.296, 21.945], [1.768, 10.468, 23.76], [3.451, 8.19, 19.7], [0.016, 4.072, 23.337], [1.692, 1.684, 19.96], [7.355, 5.916, 18.482], [9.269, 7.374, 15.624], [8.77, 1.41, 22.236], [0.015, 5.544, 21.947], [2.2, 9.486, 16.594], [5.255, 9.934, 15.96], [2.071, 0.25, 18.388], [3.499, 4.517, 17.882], [1.666, 4.164, 19.646], [10.351, 5.721, 15.315], [3.437, 2.071, 13.235], [7.42, 8.618, 15.889], [5.016, 0.966, 13.1], [10.436, 4.898, 13.426], [6.74, 3.18, 19.768], [2.02, 2.138, 14.894], [8.722, 3.636, 13.527], [9.356, 2.072, 14.474], [1.46, 4.822, 16.361], [5.563, 0.796, 17.653], [5.184, 4.43, 19.64], [0.486, 1.045, 14.122], [1.227, 7.435, 14.956], [1.914, 0.696, 12.596]]}, "structure_after_r2SCAN": {"cell_angstrom": [10.5, 10.5, 29.0], "elements": "O O O O O O Si O O O O O Si Si O O Si O O Si O O Si Si O O O Si O Si Si O O O O O Si O O O Si O O Si Si Si O Si Si Si Si Si O O Si Si O O O O O Si O O Si O O O O O O O Hf O Hf Hf O Hf Hf Hf O Hf O O O O O O O Hf Hf O Hf Hf O O O O Hf O O O Hf O O O O Hf O O O O O Hf O O O Hf Hf Hf O Hf O O O Hf Hf O O O O O O O O O O Hf Hf O O O Hf O O O Sc O O Sc Sc Bi O O Sc O Sc O O Bi O Sc O O", "tags": "11011101000011110100001111110101011001101010001011111001111110011000000121112121222212212121211121221121211211122111211112222122112212222121112211111111111111111111", "positions_angstrom": [[9.387, 3.362, 11.426], [6.47, 5.305, 13.376], [5.738, 10.232, 6.35], [5.975, 5.163, 15.983], [8.1, 0.584, 16.417], [3.614, 4.714, 9.407], [6.43, 6.566, 7.579], [10.422, 6.877, 11.76], [1.25, 0.537, 7.464], [0.655, 1.933, 5.343], [3.642, 8.702, 6.789], [6.142, 5.999, 9.1], [6.434, 5.839, 11.831], [4.597, 5.98, 9.73], [10.059, 1.256, 9.117], [5.37, 1.04, 10.438], [0.728, 7.141, 7.98], [2.074, 2.358, 9.574], [9.621, 7.134, 5.433], [8.644, 1.46, 8.318], [10.139, 5.967, 7.737], [3.02, 0.403, 5.671], [2.72, 7.416, 13.693], [6.047, 4.308, 14.627], [7.181, 10.095, 11.863], [7.268, 4.709, 11.005], [8.778, 8.566, 10.371], [9.136, 5.508, 18.836], [0.461, 9.756, 5.238], [6.229, 0.944, 11.84], [0.999, 1.764, 8.5], [4.9, 5.972, 11.313], [2.16, 6.698, 7.327], [0.779, 7.513, 9.53], [7.158, 2.27, 11.829], [4.944, 6.432, 6.864], [1.363, 0.512, 5.847], [7.844, 2.562, 9.257], [7.161, 3.143, 14.635], [7.773, 0.113, 8.092], [4.653, 10.297, 9.706], [8.379, 9.39, 5.921], [4.081, 7.414, 14.566], [7.14, 9.61, 6.978], [4.124, 10.233, 6.728], [3.674, 7.267, 7.499], [9.207, 4.434, 15.433], [10.28, 2.947, 6.328], [10.335, 8.119, 10.71], [7.197, 8.778, 10.899], [2.213, 9.803, 11.685], [7.954, 3.221, 10.748], [3.422, 3.272, 11.621], [0.056, 8.493, 7.384], [9.87, 8.713, 5.931], [2.612, 3.743, 10.333], [2.731, 8.756, 12.79], [0.686, 9.407, 11.242], [1.364, 4.714, 10.793], [6.994, 7.372, 11.727], [2.377, 6.18, 12.692], [9.252, 5.818, 6.381], [8.962, 2.128, 6.866], [5.88, 9.127, 9.906], [0.96, 5.634, 12.069], [9.746, 4.379, 5.737], [3.961, 7.389, 9.094], [6.796, 8.162, 7.642], [7.65, 5.815, 6.786], [4.055, 0.388, 8.222], [0.745, 3.134, 7.643], [3.289, 9.853, 10.473], [5.653, 6.696, 21.928], [9.242, 1.621, 19.809], [4.302, 8.583, 16.192], [8.699, 2.628, 16.083], [5.652, 2.812, 23.402], [7.579, 8.218, 19.059], [3.902, 4.108, 23.032], [3.143, 3.425, 15.958], [2.153, 2.812, 23.404], [7.404, 9.359, 23.029], [0.403, 0.329, 21.643], [7.402, 2.858, 21.447], [4.541, 3.607, 14.501], [5.655, 8.064, 23.399], [5.652, 10.504, 23.454], [8.995, 4.204, 19.781], [3.901, 2.857, 21.447], [2.05, 5.711, 18.026], [3.903, 9.358, 23.029], [10.478, 5.013, 18.065], [7.4, 4.108, 23.032], [10.752, 3.048, 19.294], [7.06, 10.134, 18.719], [6.247, 7.792, 17.08], [3.903, 0.33, 21.64], [9.228, 9.374, 19.748], [9.151, 6.694, 21.93], [0.406, 8.109, 21.443], [3.431, 2.051, 17.454], [10.199, 2.171, 17.504], [0.403, 9.356, 23.03], [0.912, 7.393, 17.653], [3.904, 5.581, 21.642], [8.821, 8.717, 17.396], [5.696, 7.29, 19.655], [2.152, 6.694, 21.927], [7.391, 2.839, 17.597], [9.379, 6.872, 19.726], [4.296, 9.753, 18.155], [9.153, 8.063, 23.4], [9.152, 10.505, 23.458], [9.102, 0.306, 18.245], [2.201, 6.905, 19.8], [2.213, 9.462, 19.632], [0.404, 2.856, 21.45], [0.562, 8.713, 16.056], [0.491, 8.45, 19.368], [3.846, 3.115, 19.276], [0.471, 10.035, 17.866], [5.654, 1.445, 21.929], [3.904, 8.107, 21.445], [2.152, 5.254, 23.455], [5.652, 5.254, 23.456], [5.626, 5.837, 17.8], [2.153, 1.444, 21.931], [9.154, 2.814, 23.404], [10.439, 10.085, 14.844], [5.486, 1.872, 19.702], [9.149, 5.254, 23.458], [7.401, 5.58, 21.642], [3.789, 7.056, 17.686], [7.406, 8.109, 21.444], [2.152, 8.063, 23.398], [7.405, 0.332, 21.641], [2.154, 10.504, 23.457], [3.824, 8.241, 19.405], [0.402, 4.108, 23.033], [2.066, 1.716, 19.677], [7.714, 5.946, 18.205], [9.555, 7.391, 15.357], [9.155, 1.446, 21.932], [0.4, 5.58, 21.644], [2.513, 9.521, 16.276], [5.567, 9.945, 15.65], [2.419, 0.277, 18.082], [3.849, 4.552, 17.625], [2.022, 4.204, 19.376], [10.615, 5.727, 15.18], [3.606, 2.074, 13.09], [7.753, 8.676, 15.567], [5.195, 0.974, 13.045], [10.686, 4.887, 13.293], [7.1, 3.24, 19.494], [2.245, 2.158, 14.727], [8.93, 3.717, 13.34], [9.61, 2.134, 14.229], [1.788, 4.856, 16.117], [5.925, 0.81, 17.319], [5.541, 4.48, 19.378], [0.7, 1.066, 13.949], [1.51, 7.4, 14.78], [2.082, 0.741, 12.43]]}, "run_times": ["melt and quench of 2 cells with the learned potential PET-MAD, 64 runs (164 atoms): 3,296 to 5,388 s each on 4 vCPUs (AMD EPYC).", "r²SCAN relaxation, 126 runs (164 atoms): 92 to 1,962 s each on 16 vCPUs (AMD EPYC, Intel Xeon).", "HSE06 single point, 4 runs (164 atoms): 405 to 858 s each on 16 vCPUs (AMD EPYC, Intel Xeon)."]}